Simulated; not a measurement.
{"formula": "NiTiO3", "space_group": "R3c", "property": "band gap", "method": {"name": "HSE06, without phonons or spin–orbit coupling", "program": "dft", "known_error": "In our tests on 44 magnetic insulators of 3d metals, HSE06 missed the measured gap, mostly an edge of absorption, by 0.7 eV on average, and was usually too wide."}, "notes": ["HSE06's band edges were sought on its k-mesh, at points where the ground state's bands lie at or near their edges, and where its own levels pointed to a narrower gap. So a place that symmetry doesn't fix is usually taken from those bands, and is only rough.", "Excitations within a partly filled d shell can absorb light far below this gap.", "Coordinates of k are in the reciprocal axes of the conventional cell.", "The remaining notes are on the crystal's structure and ground state.", "r²SCAN+U can choose the wrong magnetic order, or give one to a crystal that really has none."], "caution": "The crystal's structure or ground state is in some doubt; see the notes after the results.", "structure": {"cell": {"a": 5.035, "c": 13.815}, "sites": [["Ni", "6a", 0, 0, 0], ["Ti", "6a", 0, 0, 0.2076], ["O", "18b", 0.0374, 0.3465, 0.2683]], "relaxed_in": "r²SCAN+U (U = 2.4 eV on Ni and 1.4 eV on Ti)", "starting_structure": "a calculated one from the Alexandria database"}, "values": {"band_gap_eV": 4.05, "gap_type": "indirect", "valence_top_at": "near k = (0.23, 0.27, 0.23)", "conduction_bottom_at": "near k = (0.35, 0.35, 0)", "least_direct_gap_eV": 4.09, "least_direct_gap_at": "near k = (0.38, 0.29, 0.21)", "sizes_of_the_largest_moments_within_atomic_spheres_μB": {"Ni": 1.69}}, "measured": ["Measured on TiNiO3 (R-3): ordered moment 2.25 μB (powder, for Ni, neutron diffraction).", "Measured on NiTiO3 (ilmenite, R-3): ordered moment 2.25 μB (for Ni)."], "ground_state": {"method": "r²SCAN+U", "program": "dft", "energy_above_hull_meV_per_atom": 10, "band_gap_eV": 3.07, "magnetic_order": "antiferromagnetic"}, "notes_on_the_results": {"notes": ["At their nearest, the two edges' k-points lie 0.27 Å⁻¹ apart.", "The remaining notes are on the crystal's structure and ground state.", "The crystal lies 10 meV per atom above another structure of this formula, a measured one (COD 9007389) in space group R-3."]}, "run_times": {"this_property": ["HSE06 single point with band energies (10 atoms, 4×4×4 k-mesh, bands at 7 k-points, spin-polarised): 29 s on 16 vCPUs (AMD EPYC)."]}}